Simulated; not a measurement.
{"title": "CH₃Cl breaking its C–Cl bond, on bare RuAl(110)", "sort": "an etchant's dissociation", "process": "chemical etching, by neutral molecules or atoms in a vacuum, with no ions, light or solvent", "equation": "the surface + CH₃Cl(g) → CH₃ (on 1 Al and 2 Ru) + Cl (on 2 Ru)", "notation": "A star marks an atom that is bound to the rest of the solid, a dot a dangling bond, and (g) one molecule or atom in the gas.", "surface": "bare RuAl(110).", "molecules": ["CH₃Cl, chloromethane"], "series": [{"series": "A molecule breaks one of its bonds on a bare surface (the surface: bare RuAl(110))", "what_changes": "the etchant", "here": "CH₃Cl"}, {"series": "A molecule breaks one of its bonds on a bare surface (the etchant: CH₃Cl)", "what_changes": "the surface and its site", "here": "bare RuAl(110)"}], "method": {"slab": "The slab was cut from the bulk crystal, with 4 atomic layers. The lowest 2 are held at the bulk's places. For this record DFT relaxed all but the 32 held atoms of the slab's 64 (Al₃₂Ru₃₂), in a periodic cell of 11.91 by 10.31 Å at 125° (1.00 nm²) that is 22.5 Å high.", "dft": "Plane-wave PAW DFT, with a cutoff of 510 eV (around which the plane waves fade out), a 3×3 mesh of k-points centred on Γ, Gaussian smearing of 0.2 eV and a dipole correction. Each gas is one molecule in a box, at the same cutoff. Structures were converged on r²SCAN+rVV10's own forces, to 0.03 eV/Å unless a doubt says otherwise, by our optimiser, in which a learned potential only chooses the next point. Each energy is then a single point with a search for lower electronic states, magnetic ones included. The values in rev-vdW-DF2 and RPBE are such single points on r²SCAN+rVV10's structures, and not those methods' own minima or saddles. RPBE has no dispersion term, so can put a state that dispersion binds, as it does a large adsorbed molecule, far too high.", "search": "Paths were searched with the potential PET-MAD (PET-MAD-S 1.6, learned from r²SCAN without spin), with D3(BJ) added. From 6 choices of reacting atoms it relaxed 301 poses with the bonds half made, tried to climb from 54 of them to saddles, and drove the bonds from 30 other starts, and found 41 paths, repeats included. The choices were of these sorts: with only Cl drawn to Ru; with only Cl drawn to Al; with Cl drawn to Ru and C to Ru; with Cl drawn to Ru and C to Al; with Cl drawn to Al and C to Ru; with Cl drawn to Al and C to Al. 8 of the lowest paths were then tried in DFT. The record gives one that runs downhill from the gas if there is one, and otherwise the lowest, preferring those without side reactions. Each saddle has a negative curvature in DFT, and was followed down on both sides. A lower path, or another reaction altogether, may exist. Any barrier between the gas and the path's start wasn't searched for in DFT. Beside those counts, a second search from 40 new starts, with another learned potential, offered DFT no further path. The lowest product was sought from poses of the whole gas, and then by 402 relaxations in another learned potential, with the fragments set down at random sites or as in like cases' products. DFT relaxed 4 of the forms that those searches gave. The times that are listed leave out those searches' runs on the potentials.", "zero_point_terms": "They are harmonic, from the vibrations of 6 atoms at and around the reacting bonds, with all the others held.", "warnings": "The optimiser's points go through the program's interface for dynamics, which can warn of a trajectory's energy whenever the search jumps to an unrelated structure. A real change of electronic state at a given structure shows against its single point, and is then listed as a doubt."}, "known_errors": ["This sort of step hasn't been checked against measurements. Where 17 saddles from the same search were set against experiments, mostly for small molecules on silicon and metals, r²SCAN+rVV10's energy from the gas was off by 0.38 eV on average (70% of their mean size), and too low in 16. In a related check of 14 measured bonds of H, O, Cl and I atoms to metals, r²SCAN+rVV10 overbound by a mean 12% (28% in the four with a halogen), where RPBE erred by 5%.", "In a random 44 steps with a whole barrier, a harder search from another seed moved that by a mean 0.04 eV (3%), and lowered no highest saddle by over 0.05 eV, but in two it found only a barrier 0.3 or 0.5 eV (5 or 48%) higher. Of eight with a partial or stray path, it lowered one by 1.05 eV (75% of those barriers' mean). Of 11 with no barrier, it gave a saddle in one. ", "Energies are electronic ones, extrapolated to no smearing, with no zero-point, thermal or entropy terms and no spin–orbit coupling. They hold for this slab and coverage, and the slab's size wasn't varied for this case."], "doubts": ["Some of these results are doubtful; see the notes after them."], "reacting_bonds": {"mechanism_searched": "One C–Cl bond parts. The halves were drawn towards open atoms of the surface, but are free to end anywhere, or to part further.", "site_and_mechanism": "with only Cl drawn to Ru", "bonds_to_break": ["Cl69–C65"], "pairs_that_the_search_drew_together": ["Ru49–Cl69"]}, "outcome": "One saddle was found on the path.", "values": [{"quantity": "barrier", "definition": "The energy of the saddle less that of the adsorbed complex. The path itself starts 0.27 eV above the latter, and no barrier between those two was calculated.", "eV": {"r²SCAN+rVV10": 0.75, "rev-vdW-DF2": 0.73, "RPBE": 0.74}, "agreement": "The slab's 2 methods with dispersion span 0.02 eV, or 3% of r²SCAN+rVV10's value.", "zero_point_term_to_add_eV": {"r²SCAN+rVV10": -0.12}}, {"quantity": "saddle's energy from the gas", "definition": "The energy of the saddle less that of the reactants apart. It's negative where the saddle lies below the gas's level.", "eV": {"r²SCAN+rVV10": -0.05, "rev-vdW-DF2": 0.05, "RPBE": 0.66}, "agreement": "The slab's 2 methods with dispersion disagree on the sign, and span 0.10 eV. RPBE, without dispersion, has the opposite sign to r²SCAN+rVV10.", "zero_point_term_to_add_eV": {"r²SCAN+rVV10": -0.09}}, {"quantity": "reverse barrier", "definition": "The energy of the saddle less that of the path's end.", "eV": {"r²SCAN+rVV10": 2.37, "rev-vdW-DF2": 2.18, "RPBE": 1.86}, "agreement": "The slab's 2 methods with dispersion span 0.19 eV, or 8% of r²SCAN+rVV10's value.", "zero_point_term_to_add_eV": {"r²SCAN+rVV10": -0.01}}, {"quantity": "adsorption energy", "definition": "The energy of the adsorbed complex less that of the reactants apart. It's negative where the gas binds, before it reacts. Only places near the reacting sites were searched.", "eV": {"r²SCAN+rVV10": -0.79, "rev-vdW-DF2": -0.68, "RPBE": -0.08}, "agreement": "The slab's 2 methods with dispersion agree on the sign, and span 0.11 eV, or 14% of r²SCAN+rVV10's value. RPBE, without dispersion, has the same sign as r²SCAN+rVV10.", "zero_point_term_to_add_eV": {"r²SCAN+rVV10": 0.03}}, {"quantity": "reaction energy", "definition": "The energy of the path's end less that of the reactants apart. It's negative where the step releases energy. The product is the minimum in which this path ends, and may not be the lowest.", "eV": {"r²SCAN+rVV10": -2.42, "rev-vdW-DF2": -2.13, "RPBE": -1.2}, "agreement": "The slab's 2 methods with dispersion agree on the sign, and span 0.29 eV, or 12% of r²SCAN+rVV10's value. RPBE, without dispersion, has the same sign as r²SCAN+rVV10.", "zero_point_term_to_add_eV": {"r²SCAN+rVV10": -0.08}}], "rate_constants": {"about": "log₁₀ of rates in s⁻¹ over one saddle at one site, by harmonic transition-state theory. Each takes its method's energies, and r²SCAN+rVV10's quantum vibrations of the atoms that the zero-point terms cover, with those under 50 cm⁻¹ raised to that. The spread is that of the methods with dispersion. It isn't the whole error, since tunnelling, other paths, anharmonic motion and the other atoms' entropy are left out. None is given where a barrier is too low for the theory, or from a molecule that the method binds by under 3kT. They haven't been checked against measurements, and aren't rates of growth or etching.", "tables": [{"of": "From the gas over the saddle. It's for a free site and an ideal gas at 1 Torr, and holds while adsorbed molecules mostly desorb again. None is given where they would mostly fill the site.", "rates": [{"celsius": 250, "log10_per_second": {"r²SCAN+rVV10": 4.1, "rev-vdW-DF2": 3.2, "RPBE": -2.7}, "spread_in_decades": 0.9}, {"celsius": 600, "log10_per_second": {"r²SCAN+rVV10": 4.1, "rev-vdW-DF2": 3.6, "RPBE": 0.1}, "spread_in_decades": 0.5}]}, {"of": "From the adsorbed complex over the saddle. The molecule can desorb instead, so this doesn't rank gases by how readily they react.", "rates": [{"celsius": 25, "log10_per_second": {"r²SCAN+rVV10": 2.5, "rev-vdW-DF2": 2.8, "RPBE": null}, "spread_in_decades": 0.3}, {"celsius": 250, "log10_per_second": {"r²SCAN+rVV10": 7.4, "rev-vdW-DF2": 7.5, "RPBE": null}, "spread_in_decades": 0.1}, {"celsius": 600, "log10_per_second": {"r²SCAN+rVV10": 10.1, "rev-vdW-DF2": 10.2, "RPBE": null}, "spread_in_decades": 0.1}]}, {"of": "Backwards from the path's end over the saddle.", "rates": [{"celsius": 25, "log10_per_second": {"r²SCAN+rVV10": -25.9, "rev-vdW-DF2": -22.6, "RPBE": -17.2}, "spread_in_decades": 3.3}, {"celsius": 250, "log10_per_second": {"r²SCAN+rVV10": -8.4, "rev-vdW-DF2": -6.5, "RPBE": -3.4}, "spread_in_decades": 1.9}, {"celsius": 600, "log10_per_second": {"r²SCAN+rVV10": 1.0, "rev-vdW-DF2": 2.1, "RPBE": 4.0}, "spread_in_decades": 1.1}]}]}, "notes": ["A separate search over sites and conformers found no product of this equation alone that lies more than 0.05 eV below this path's.", "rev-vdW-DF2's values are less sure, since the program warned of the saddle (unconfirmed state).", "In rev-vdW-DF2 the atoms' moments differ much from r²SCAN+rVV10's in the surface before the step, the saddle, the path's end and the adsorbed complex.", "RPBE's values are less sure, since the program warned of the saddle (unconfirmed state).", "In RPBE the atoms' moments differ much from r²SCAN+rVV10's in the surface before the step, the saddle, the path's end and the adsorbed complex."], "states": {"about": "All of these are r²SCAN+rVV10's, unless a key names another method. An atom's number is its place in the cell, and a bonded neighbour is any atom within about 1.3 times the sum of the covalent radii, which at a saddle can be a mere contact. Energies count from the surface before the step, with any arriving gas far away. An imaginary wavenumber is from DFT's curvature along a direction that the optimiser's model gave, so its size is a lower limit. Stiff vibrations are the harmonic ones above 1300 cm⁻¹, of the atoms around the reacting bonds alone. Atoms' moments are Hirshfeld's. Where a molecule has no bound empty level, its LUMO is a state of its box. A d band's centre is taken from 10 eV below the Fermi level to 5 eV above. The dipole is the whole cell's, and is positive where its positive end is on top.", "in_order": [{"state": "the surface before the step", "is": "a minimum", "bonded_neighbours_Å": {"Ru49": "Al41 2.57, Al47 2.57, Al63 2.58, Al62 2.58, Al64 2.58, Al57 2.58, Ru36 2.97, Ru33 2.97, Ru51 2.97, Ru55 2.98"}, "bader_charges_e": {"Ru49": -1.83}, "moments_muB": {"cell": 0.06, "Ru49": -0.29}, "work_function_eV": 4.83, "d_band_centres_from_the_fermi_level_eV": {"Ru49": -1.2}, "cell's_moment_by_method_muB": {"r²SCAN+rVV10": 0.1, "rev-vdW-DF2": 0.0, "RPBE": 0.0}, "dipole_e_Å": 0.0}, {"state": "the arriving gas", "is": "a molecule of CH₃Cl", "lengths_Å": {"Cl69–C65": 1.78}, "stiff_vibrations_per_cm": [1375, 1478, 1480, 3066, 3168, 3169], "bonded_neighbours_Å": {"C65": "H68 1.09, H67 1.09, H66 1.09, Cl69 1.78", "Cl69": "C65 1.78"}, "bader_charges_e": {"C65": 0.17, "Cl69": -0.3}, "homo_lumo_gap_eV": {"r²SCAN+rVV10": 7.02}}, {"state": "the adsorbed complex", "is": "a minimum off the path, the lowest that was found with the gas whole, which may lie at another site", "energy_eV": -0.79, "lengths_Å": {"Cl69–C65": 1.8, "Cl69–Ru49": 2.47, "H68–Ru51": 2.93}, "stiff_vibrations_per_cm": [1348, 1450, 1454, 3032, 3138, 3166], "bonded_neighbours_Å": {"Ru49": "Cl69 2.47, Al64 2.58, Al57 2.58, Al63 2.58, Al62 2.59, Al41 2.64, Al47 2.65, Ru51 3.01, Ru55 3.02, Ru33 3.05, Ru36 3.05", "Ru51": "Al43 2.56, Al59 2.57, Al58 2.57, Al41 2.57, Al57 2.59, Al64 2.60, Ru53 2.95, Ru38 2.96, Ru35 2.97, Ru49 3.01", "C65": "H67 1.09, H66 1.09, H68 1.09, Cl69 1.80", "H68": "C65 1.09", "Cl69": "C65 1.80, Ru49 2.47"}, "bader_charges_e": {"Ru49": -1.64, "Ru51": -1.86, "C65": 0.12, "H68": 0.06, "Cl69": -0.29, "sum over the atoms from the gas": 0.0}, "moments_muB": {"cell": 0.07, "Ru49": -0.16, "Ru51": -0.27, "C65": 0.0, "H68": 0.0, "Cl69": 0.0}, "work_function_eV": 4.11, "dipole_e_Å": 0.4}, {"state": "the path's start", "is": "a minimum", "energy_eV": -0.52, "lengths_Å": {"Cl69–C65": 1.82, "Ru49–Cl69": 2.68}, "other_bonds_since_the_reactants": "Ru51–Cl69 formed"}, {"state": "the saddle", "is": "a saddle", "energy_eV": -0.05, "lengths_Å": {"Cl69–C65": 2.37, "Ru49–Cl69": 2.44}, "imaginary_wavenumber_per_cm": 287, "stiff_vibrations_per_cm": [1407, 1408, 3091, 3260, 3283], "bonded_neighbours_Å": {"Ru49": "Cl69 2.44, Al63 2.57, Al62 2.59, Al41 2.60, Al57 2.61, Al64 2.64, Al47 2.67, Ru51 2.91, Ru55 3.00, Ru36 3.04, Ru33 3.05", "C65": "H68 1.08, H67 1.08, H66 1.08", "Cl69": "Ru49 2.44, Ru51 2.44"}, "bader_charges_e": {"Ru49": -1.57, "C65": -0.04, "Cl69": -0.47, "sum over the atoms from the gas": -0.35}, "moments_muB": {"cell": 0.97, "Ru49": -0.24, "C65": 0.46, "Cl69": 0.0}, "work_function_eV": 4.42, "dipole_e_Å": 0.23, "other_bonds_since_the_reactants": "Ru51–Cl69 formed"}, {"state": "the path's end", "is": "a minimum", "energy_eV": -2.42, "lengths_Å": {"Cl69–C65": 3.49, "Ru49–Cl69": 2.42}, "stiff_vibrations_per_cm": [1309, 1373, 2696, 2720, 2999], "bonded_neighbours_Å": {"Ru49": "Cl69 2.42, Al63 2.58, Al62 2.59, Al64 2.61, Al41 2.62, Al57 2.63, Al47 2.68, Ru51 2.95, Ru55 2.97, Ru36 3.05, Ru33 3.07", "C65": "H68 1.10, H66 1.12, H67 1.12, Al64 2.26, Ru56 2.27, Ru50 2.27", "Cl69": "Ru51 2.42, Ru49 2.42"}, "bader_charges_e": {"Ru49": -1.53, "C65": -0.6, "Cl69": -0.55, "sum over the atoms from the gas": -1.04}, "moments_muB": {"cell": 1.33, "Ru49": -0.16, "C65": 0.0, "Cl69": -0.02}, "work_function_eV": 4.68, "dipole_e_Å": 0.09, "other_bonds_since_the_reactants": "Ru50–C65, Ru51–Cl69, Ru56–C65 and Al64–C65 formed"}]}, "structures": {"about": "Positions in Å of the reacting groups and the atoms that hold them, with the vacuum along +z. The minima and saddles are r²SCAN+rVV10's. The slab is periodic in its plane, so two bonded atoms may be printed a cell apart.", "the path's start": "Ru49 3.03 4.21 12.37; Ru50 5.98 -0.02 12.29; Ru51 5.89 4.21 12.37; Ru56 2.95 -0.02 12.29; Al64 4.47 2.03 12.19; C65 4.48 2.81 15.73; H66 4.45 1.93 15.10; H67 5.40 2.87 16.31; H68 3.59 2.90 16.35; Cl69 4.48 4.26 14.62", "the saddle": "Ru49 3.01 4.22 12.40; Ru50 5.97 -0.02 12.29; Ru51 5.92 4.22 12.40; Ru56 2.96 -0.02 12.29; Al64 4.46 2.03 12.21; C65 4.43 2.39 16.05; H66 4.37 1.51 15.43; H67 5.38 2.63 16.50; H68 3.53 2.73 16.54; Cl69 4.46 4.03 14.34", "the path's end": "Ru49 2.99 4.23 12.41; Ru50 5.94 -0.01 12.36; Ru51 5.94 4.23 12.41; Ru56 2.99 0.00 12.37; Al64 4.46 2.08 12.22; C65 4.47 0.64 13.96; H66 3.59 0.07 14.37; H67 5.36 0.08 14.36; H68 4.47 1.61 14.48; Cl69 4.47 4.11 14.32"}, "notes_on_the_results": {"doubts": ["In r²SCAN+rVV10 this slab is slightly lower with weak magnetic moments, which may be an artefact of the functional.", "The program warned of the electronic state or energy of the path's end (unconfirmed state)."]}, "run_times": ["search for the step's paths with the learned potential PET-MAD and D3(BJ), 2 runs (69 atoms): 1,824 to 2,068 s each on 16 vCPUs (AMD EPYC, Intel Xeon).", "starts for a second search with the learned potential PET-MAD and D3(BJ), 2 runs (69 atoms): 176 to 204 s each on 8 vCPUs (AMD EPYC).", "searches for saddles and their ends with a learned potential, and not DFT, 2 runs (69 atoms): 86 to 166 s each on one shared H100.", "r²SCAN+rVV10 relaxation, with the learned potential PET-MAD choosing the steps, 10 runs (64 to 69 atoms): 86 to 1,999 s each on 16 vCPUs (AMD EPYC, AMD EPYC 9755, Intel Xeon, Intel Xeon Platinum 8488C).", "r²SCAN+rVV10 single point, with a search for lower electronic states, 13 runs (64 to 69 atoms): 579 to 1,997 s each on 16 vCPUs (AMD EPYC, AMD EPYC 9755, Intel Xeon, Intel Xeon 6975P-C).", "r²SCAN+rVV10 relaxation of a molecule in the DFT code, with the learned potential PET-MAD choosing the steps (5 atoms): 14 s on 8 vCPUs (AMD EPYC).", "r²SCAN+rVV10 single point of a molecule in the DFT code, with a search for lower electronic states (5 atoms): 18 s on 8 vCPUs (AMD EPYC).", "r²SCAN+rVV10 search for saddles and their ends in the DFT code, with the learned potential PET-MAD choosing the steps, 2 runs (69 atoms): 8,238 to 54,031 s each on 16 vCPUs (AMD EPYC, Intel Xeon).", "search for the lowest product with the learned potential PET-MAD and D3(BJ) (69 atoms): 216 s on 16 vCPUs (AMD EPYC).", "rev-vdW-DF2 single point of a molecule in the DFT code, with a search for lower electronic states (5 atoms): 15 s on 8 vCPUs (AMD EPYC).", "RPBE single point of a molecule in the DFT code, with a search for lower electronic states (5 atoms): 9 s on 8 vCPUs (AMD EPYC).", "rev-vdW-DF2 single point, with a search for lower electronic states, 3 runs (64 to 69 atoms): 152 to 229 s each on 16 vCPUs (AMD EPYC, Intel Xeon, Intel Xeon 6975P-C).", "RPBE single point, with a search for lower electronic states, 3 runs (64 to 69 atoms): 121 to 275 s each on 16 vCPUs (AMD EPYC, Intel Xeon).", "r²SCAN+rVV10 force constants by finite differences in the DFT code, 6 runs (64 to 69 atoms): 344 to 2,452 s each on 16 vCPUs (AMD EPYC, Intel Xeon, Intel Xeon 6975P-C).", "r²SCAN+rVV10 force constants by finite differences in the DFT code (5 atoms): 63 s on 8 vCPUs (AMD EPYC).", "rev-vdW-DF2 single points on 3 structures in the DFT code, with a search for lower electronic states (69 atoms): 1,186 s on 16 vCPUs (Intel Xeon 6975P-C).", "RPBE single points on 3 structures in the DFT code, with a search for lower electronic states (69 atoms): 786 s on 16 vCPUs (AMD EPYC)."]}